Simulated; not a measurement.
{"formula": "NaV2O5", "space_group": "Pmmn", "property": "lattice thermal conductivity", "of": {"temperature_K": 300}, "method": {"name": "harmonic phonons by finite displacements in r²SCAN+U", "program": "Our DFT code for the forces and phonopy 4.13 for the interpolation, with our own scripts for the force constants and sums", "known_error": "In our tests of r²SCAN, 11 of 136 crystals with a measured structure had an imaginary mode, and in 7 crystals whose lowest mode was at 20i to 73i cm⁻¹, VASP's lay within 9 cm⁻¹ of it."}, "notes": ["Its magnetic state has less symmetry than its space group, as has any distortion that comes with it, which can split modes, and where it makes two kinds of one named point, the softer is listed.", "Wavevectors q are in the reciprocal axes of the conventional cell.", "The remaining notes are on the crystal's structure and ground state.", "r²SCAN+U can choose the wrong magnetic order, or give one to a crystal that really has none.", "A U can give moments to a compound with one d electron that really has none, as it does the metal SrVO₃, and VO₂, whose ions really pair."], "structure": {"origin_choice": 2, "cell": {"a": 3.591, "b": 11.263, "c": 4.814}, "sites": [["Na", "2a", 0.25, 0.25, 0.1385], ["V", "4e", 0.25, 0.5989, 0.3915], ["O", "2b", 0.25, 0.75, 0.519], ["O", "4e", 0.25, 0.0721, 0.4863], ["O", "4e", 0.25, 0.6162, 0.0596]], "relaxed_in": "r²SCAN+U (U = 1 eV on V)", "starting_structure": "a measured one from the Crystallography Open Database"}, "values": {"conductivity_W_per_m_K": null}, "ground_state": {"method": "r²SCAN+U", "program": "our DFT code", "energy_above_hull_meV_per_atom": 0, "magnetic_order": "antiferromagnetic"}, "notes_on_the_results": {"notes": ["No conductivity was calculated, since the Boltzmann equation needs every phonon to be real.", "There are imaginary modes at 7 of the 8 wavevectors that were calculated. The lowest calculated mode is 501i cm⁻¹ at q = (1/2, 0, 0). It has 75% of its kinetic energy on O and 25% on V. O moves furthest. So the crystal, as calculated, would distort at 0 K."]}, "run_times": {"this_property": ["Our DFT code, r²SCAN+U single point, 114 runs (spin-polarised): from 32 s (32 atoms, 144 k-points) to 3.7 min (64 atoms, 72 k-points) on 16 vCPUs (AMD EPYC), summing to 3.2 h.", "Our DFT code, PBEsol+U single point (32 atoms, 24 k-points, spin-polarised): 19 s on 4 vCPUs (AMD EPYC).", "Our DFT code, PBEsol+U single point, 2 runs (32 atoms, spin-polarised): 14 s (108 k-points) and 16 s (96 k-points) on 16 vCPUs (AMD EPYC).", "Our DFT code, PBEsol+U relaxation (32 atoms, 48 k-points, spin-polarised, 7 steps): 21 s on 16 vCPUs (AMD EPYC).", "Our DFT code, PBEsol+U single point with band energies, 2 runs (32 atoms, 108 k-points, spin-polarised): 27 s (bands at 53 k-points) and 36 s (bands at 114 k-points) on 16 vCPUs (AMD EPYC).", "Our DFT code, PBEsol+U DFPT permittivity and Born charges with their ground state (32 atoms, 60 k-points, further k-points of its own for the field's response, spin-polarised): 2.1 min on 16 vCPUs (AMD EPYC).", "phonopy, phonon spectrum and thermal properties from given force constants (16 atoms): 5 s on 4 vCPUs (AMD EPYC).", "phonopy, phonon density of states from given force constants (16 atoms): 3 s on 4 vCPUs (AMD EPYC).", "Together these used 52 vCPU-hours."]}}